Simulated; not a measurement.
{"formula": "SrAsH", "space_group": "R3m", "property": "elastic stiffness", "method": {"name": "r²SCAN, from the stresses under strains of about 1% with the atoms relaxed, at 0 K", "program": "dft", "known_error": "In our tests of r²SCAN on semiconductors and insulators without moments, the bulk modulus was typically 6% from the measured one (167 crystals), and the shear modulus 4%, mostly too high (57)."}, "notes": ["The constants are the independent ones, in Voigt's notation, with x along a and y in the plane of a and b.", "The first three moduli are a polycrystal's, as Hill's means of Reuss's and Voigt's bounds, and they give the sound speeds and the Debye temperature. The hydrostatic bulk modulus is a single crystal's, in the limit of zero pressure. The minimum conductivity is Cahill's estimate of what vibrations alone would carry in the same solid fully disordered, at high temperature, and isn't the crystal's.", "An elastically stable crystal can still have unstable vibrations."], "structure": {"cell": {"a": 4.764, "c": 10.241}, "sites": [["Sr", "3a", 0, 0, 0], ["As", "3a", 0, 0, 0.4996], ["H", "3a", 0, 0, 0.6498]], "relaxed_in": "r²SCAN", "starting_structure": "a calculated one from the Alexandria database"}, "values": {"bulk_modulus_GPa": 36.6, "shear_modulus_GPa": 23.3, "young_modulus_GPa": 57.8, "poisson_ratio": 0.24, "elastically_stable": true, "elastic_constants_GPa": {"C11": 68.8, "C12": 23.6, "C13": 22.0, "C33": 58.0, "C44": 29.7, "C14": -9.5}, "density_g_per_cm3": 4.05, "hydrostatic_bulk_modulus_GPa": 36.5, "bulk_modulus_bounds_GPa": [36.5, 36.8], "shear_modulus_bounds_GPa": [21.8, 24.9], "universal_anisotropy_index": 0.74, "bulk_over_shear_modulus": 1.57, "young_moduli_along_x_y_z_GPa": [51.6, 51.6, 47.5], "linear_compressibilities_along_x_y_z_per_TPa": [8.2, 8.2, 11.0], "longitudinal_sound_speed_km_per_s": 4.09, "transverse_sound_speed_km_per_s": 2.4, "mean_sound_speed_km_per_s": 2.66, "debye_temperature_K": 281, "minimum_lattice_thermal_conductivity_W_per_m_K": 0.62}, "ground_state": {"method": "r²SCAN", "program": "dft", "energy_above_hull_meV_per_atom": 0, "magnetic_order": "none"}, "notes_on_the_results": {"notes": ["The remaining notes are on the crystal's structure and ground state.", "At its size, the gap in r²SCAN is typically 20 to 40% too narrow, by our tests, and can be under half the real one."]}, "run_times": {"this_property": ["r²SCAN relaxation in a fixed cell for the elastic constants, 5 runs (3 atoms, 7×7×7 k-mesh): from 7 s (2 steps) to 17 s (4 steps) on 4 vCPUs (Intel Xeon), summing to 69 s."]}}